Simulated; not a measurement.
{"formula": "CaHfSiO5", "space_group": "C2/c", "property": "spin–orbit splittings at the band edges", "method": {"name": "r²SCAN with spin–orbit coupling", "program": "dft", "known_error": "In our tests on 11 semiconductors with no atom heavier than tellurium, r²SCAN's split-off energies were typically 5% under the measured ones (in Carrier and Wei, arXiv:cond-mat/0403409), while its gaps are usually too narrow, and its spin splittings have had only one test against measurement (Sakano et al., arXiv:1205.3005)."}, "notes": ["The bands, and so the gap, were made self-consistent with spin–orbit coupling, with no atom moved.", "The crystal has an inversion, which with time reversal keeps every level twofold, so no band's spins are split.", "Coordinates of k are in the reciprocal axes of the conventional cell.", "The remaining notes are on the crystal's structure and ground state.", "The gap in r²SCAN is typically 20 to 30% too narrow, by our tests."], "structure": {"cell": {"a": 6.738, "b": 8.904, "c": 7.367, "beta": 113.47}, "sites": [["Ca", "4e", 0, 0.3342, 0.25], ["Hf", "4a", 0, 0, 0], ["Si", "4e", 0, 0.6795, 0.25], ["O", "4e", 0, 0.0867, 0.25], ["O", "8f", 0.1064, 0.2141, 0.6302], ["O", "8f", 0.1753, 0.4345, 0.907]], "relaxed_in": "r²SCAN", "starting_structure": "a calculated one from the Alexandria database"}, "values": {"r²SCAN_gap_without_the_coupling_eV": 5.59, "r²SCAN_gap_with_the_coupling_eV": 5.56, "valence_top_at": "zone-boundary point k = (0, 1, 0)", "conduction_bottom_at": "Γ", "valence_spin_splitting_meV": 0, "valence_spin_splitting_coefficient_α_eV_Å": 0, "conduction_spin_splitting_meV": 0, "conduction_spin_splitting_coefficient_α_eV_Å": 0}, "ground_state": {"method": "r²SCAN", "program": "dft", "energy_above_hull_meV_per_atom": 7, "magnetic_order": "none"}, "notes_on_the_results": {"notes": ["Without the coupling, neither edge is a threefold level that lies clear of the other bands, so no split-off energy is given."]}, "run_times": {"this_property": ["r²SCAN+SOC single point with band energies (16 atoms, 48 k-points, with a search for the band edges over many further k-points): 15 s on 16 vCPUs (AMD EPYC)."]}}